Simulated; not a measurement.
{"formula": "Sr2As6O11", "space_group": "P1", "property": "Pockels effect", "method": {"name": "r²SCAN perturbation theory for χ⁽²⁾, the Raman tensors, the Born charges and the vibrations at Γ, in a clamped cell at 0 K and at low optical frequency", "program": "The DFT code, with our own scripts for combining those by Veithen, Gonze and Ghosez's formula", "known_error": "In our tests on ten bulk crystals with gaps over 1.5 eV in r²SCAN, a main entry was typically 16% from the measured one and 0.6 to 1.3 times it, but three or four times off against films of AlN and GaN, and other entries were rougher."}, "notes": ["r is in Voigt's notation, with x along a and y in the plane of a and b. Symmetry gives the entries that aren't listed, and all change sign in the inverted crystal.", "Each largest value is over all polarisations of the light and directions of the field. The field's sense, which isn't given, is the one that makes r positive, and its parts' signs follow that.", "A field E changes the refractive index n by −n³rE/2.", "The electrons' and the ions' parts are given for the six largest entries only.", "The remaining notes are on the crystal's structure and ground state.", "The gap in r²SCAN is typically 20 to 30% too narrow, by our tests."], "values": {"largest_r_pm_per_V": 4.25, "largest_n3r_pm_per_V": 28.0, "largest_n3r_over_the_permittivity_along_the_field_pm_per_V": 2.87, "of_the_largest_r": {"light_polarised": "at θ = 48° from z and φ = 103° from x", "field": "at θ = 49° from z and φ = 90° from x", "electrons_part_pm_per_V": 1.27, "ions_part_pm_per_V": 2.98, "clamped_permittivity_along_the_field": 10.6, "vibrations_that_give_most": [{"frequency_cm-1": 75, "part_pm_per_V": 1.95, "kinetic_energy": "44% on As, 43% on O and 13% on Sr"}]}, "of_the_largest_n3r": {"light_polarised": "at θ = 57° from z and φ = 107° from x", "field": "at θ = 48° from z and φ = 84° from x", "refractive_index": 1.886, "r_pm_per_V": 4.17, "electrons_part_pm_per_V": 1.22, "ions_part_pm_per_V": 2.95, "vibrations_that_give_most": [{"frequency_cm-1": 75, "part_pm_per_V": 2.0, "kinetic_energy": "44% on As, 43% on O and 13% on Sr"}]}, "of_the_largest_n3r_over_the_permittivity": {"light_polarised": "at θ = 57° from z and φ = 99° from x", "field": "at θ = 31° from z and φ = 107° from x", "refractive_index": 1.884, "r_pm_per_V": 3.91, "electrons_part_pm_per_V": 1.19, "ions_part_pm_per_V": 2.73, "clamped_permittivity_along_the_field": 9.1, "vibrations_that_give_most": [{"frequency_cm-1": 75, "part_pm_per_V": 1.77, "kinetic_energy": "44% on As, 43% on O and 13% on Sr"}, {"frequency_cm-1": 112, "part_pm_per_V": 0.63, "kinetic_energy": "38% on As, 35% on Sr and 27% on O"}]}, "r_pm_per_V": {"r23": -2.12, "r32": -1.94, "r42": -1.46, "r33": -1.38, "r22": -1.36, "r61": 1.26, "r43": -1.03, "r11": 1.03, "r13": -0.92, "r12": -0.78, "r62": 0.73, "r41": 0.68, "r21": -0.45, "r63": 0.43, "r53": -0.39, "r51": 0.33, "r31": -0.2, "r52": 0.13}, "electrons_parts_pm_per_V": {"r23": -0.53, "r32": -0.41, "r42": -0.61, "r33": -0.18, "r22": -0.38, "r61": -0.08}, "ions_parts_pm_per_V": {"r23": -1.59, "r32": -1.53, "r42": -0.85, "r33": -1.2, "r22": -0.98, "r61": 1.35}, "refractive_indices_for_light_polarised": {"at θ = 12° from z and φ = 64° from x": 1.812, "at θ = 86° from z and φ = −47° from x": 1.944, "at θ = 78° from z and φ = −138° from x": 1.988}}, "structure": {"cell": {"a": 5.206, "b": 6.895, "c": 8.998, "alpha": 70.06, "beta": 84.93, "gamma": 82.23}, "sites": [["Sr", "1a", 0, 0, 0], ["Sr", "1a", 0.4536, 0.6241, 0.8458], ["As", "1a", 0.0386, 0.9151, 0.5452], ["As", "1a", 0.4752, 0.7053, 0.3458], ["As", "1a", 0.4963, 0.1886, 0.2569], ["As", "1a", 0.5069, 0.1588, 0.7162], ["As", "1a", 0.9704, 0.4447, 0.1708], ["As", "1a", 0.979, 0.4305, 0.6253], ["O", "1a", 0.0127, 0.6357, 0.9973], ["O", "1a", 0.1131, 0.9737, 0.7042], ["O", "1a", 0.2036, 0.7481, 0.2474], ["O", "1a", 0.2275, 0.2472, 0.1308], ["O", "1a", 0.233, 0.3357, 0.7656], ["O", "1a", 0.3563, 0.773, 0.5235], ["O", "1a", 0.5166, 0.9645, 0.893], ["O", "1a", 0.6258, 0.9482, 0.2361], ["O", "1a", 0.7089, 0.3353, 0.1018], ["O", "1a", 0.7331, 0.3168, 0.7689], ["O", "1a", 0.8899, 0.6741, 0.6577]], "relaxed_in": "r²SCAN", "starting_structure": "a guess, made by putting other elements into another crystal's structure, and relaxing or resizing it with learned potentials"}, "ground_state": {"method": "r²SCAN", "program": "dft", "energy_above_hull_meV_per_atom": 5, "magnetic_order": "none"}, "notes_on_the_results": {"notes": ["The electrons' response keeps r²SCAN's own gap, which is about 3.5 eV on its k-mesh, though a mesh can miss the band edges. The cell is clamped, as above its acoustic resonances, so the part that a piezoelectric strain adds is left out."]}, "run_times": {"this_property": ["r²SCAN DFPT Raman tensors and χ⁽²⁾ with their ground state (19 atoms, 18 k-points, 36-point k-mesh for the density and further k-points of its own for the field's response): 2.7 min on 16 vCPUs (Intel Xeon).", "r²SCAN DFPT Γ-point phonons, permittivity and Born charges with their ground state (19 atoms, 36 k-points, further k-points of its own for the field's response): 56 s on 16 vCPUs (AMD EPYC).", "Together these used 58 vCPU-minutes."]}}